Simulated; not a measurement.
{"material": "amorphous SiO₂/largely crystalline HfO₂ with an oxide layer of 75% Nb and 25% La", "family": "dipole layers between amorphous silica and largely crystalline hafnia", "design": {"dopant": "Nb", "codopant": "La", "share": 25}, "added_cations_1e14_per_cm2": {"La": 1.81, "Nb": 5.44}, "method": "Learned potentials made this structure. NEP89 quenched the two films, and PET-MAD relaxed them, and then, with every mass set to 25 u, melted the middle of the stack at 5000 K, held it at 3200 K for 4.5 ps, cooled it to 1400 K in 9 ps and then to 100 K, and relaxed it. r²SCAN at 500 eV (PAW, Γ point, dipole correction) then relaxed it for up to 12 steps, towards 0.12 eV/Å. Atoms tagged 0 stayed where the potentials put them, and those tagged 2 moved as one body. The undoped stacks' and crystalline oxides' values were calculated beforehand in the DFT code, with the same PAW files. A threshold shift is the vacuum step of a blank, which is the same stack with a layer of HfO₂, less this stack's.", "check_against_measurements": "This method missed its check: for six elements, differences between mean shifts were 0.32 V off, where 0.25 was allowed and predicting no change gives 0.44. That supports a large change's direction, and not its size. The other quantities are unchecked. No measured shift was compared for Nb.", "limits": "There is no silicon channel, gate metal or fixed charge, and the layer was put at the interface by hand. The potentials have no explicit long-range electrostatics. PET-MAD's energies favour large dipoles more than r²SCAN's do, so it probably exaggerates differences between layers. The slab's free faces can set its gap. The melt's height is fixed by an assumed volume for each oxide, which the added thickness mostly repeats.", "note": "This is one small glass. Its step scatters from glass to glass by 0.6 to 1.2 V, depending on the layer, so only the mean of many is a prediction. A state's shares are as the DFT code divides it among the atoms, and another division would give other shares.", "zero_of_the_shifts": "The blank only adds HfO₂ to HfO₂, which should shift nothing, yet its vacuum step lies 0.26 ± 0.05 V from that of the stack with no layer, for an unknown cause. So the zero of these shifts is unsure by about that much, and those from the blank were mostly more negative than the measured ones. This layer's mean shift is negative from the blank and positive from the stack with no layer, so the calculation doesn't show which way it moves a threshold.", "threshold_shift_of_all_cells_V": {"mean": -0.256, "standard_error": 0.071, "cells": 127, "mean_from_the_stack_with_no_layer": 0.009}, "r2SCAN": {"vacuum_step_hafnia_less_silica_eV": -0.663, "slab_gap_eV": 3.916, "highest_filled_state_shares": {"O": 0.96, "Si": 0.0, "Hf": 0.04, "La": 0.0, "Nb": 0.01}, "lowest_empty_state_shares": {"O": 0.33, "Si": 0.0, "Hf": 0.08, "La": 0.01, "Nb": 0.57}, "threshold_shift_V": -0.288, "largest_force_left_eV_per_angstrom": 0.1, "dopants": {"La": {"effective_coordination_number": 5.76, "oxygen_bond_angstrom": 2.457, "share_of_its_oxygens_on_Si": 0.08, "share_of_its_oxygens_on_Hf": 0.54}, "Nb": {"effective_coordination_number": 4.17, "oxygen_bond_angstrom": 1.89, "share_of_its_oxygens_on_Si": 0.19, "share_of_its_oxygens_on_Hf": 0.59}}, "Si_O_Si_bridges": 45, "oxygens_on_one_Si": 6, "O_O_bonds": 0}, "structure_from_the_learned_potentials": {"cell_angstrom": [10.5, 10.5, 30.0], "elements": "O O O O Si O O Si O O O Si O O Si O O Si O O O O O O O O O O Si O Si O Si O O Si O Si O O O O Si O Si O O Si O O Si Si Si O O Si O O O O O Si Si O Si Si O Si Si Si O O O O O O O O O O Hf Hf Hf Hf Hf O Hf O O Hf Hf O O O O O O O O Hf O O O Hf Hf O Hf O O Hf Hf O Hf O O Hf O O O O O O Hf O O Hf Hf Hf O O Hf Hf Hf O Hf O O O O O O O O O O O O La Nb O O Nb O O O O Nb Nb O O O O Nb Nb O O La O O O", "tags": "01000010101100001000110010110110011101110110101010101000111111100011011021212121222121112212122222112212122111122221211112211211211122221111122111111111111111111111111111", "positions_angstrom": [[1.927, 1.31, 7.821], [1.555, 8.287, 14.176], [3.949, 4.829, 6.05], [0.362, 1.265, 5.7], [1.901, 1.433, 6.188], [4.692, 8.739, 5.566], [9.51, 4.074, 16.902], [2.369, 4.428, 6.18], [1.919, 2.259, 12.936], [0.579, 6.617, 7.624], [0.313, 6.688, 12.445], [7.439, 6.068, 10.95], [9.398, 4.539, 7.401], [5.057, 4.369, 8.25], [8.849, 8.543, 6.245], [2.846, 0.21, 5.674], [0.251, 9.316, 12.233], [0.757, 1.27, 8.937], [10.086, 7.746, 5.524], [2.122, 8.178, 6.045], [7.471, 2.098, 16.029], [7.236, 6.245, 12.553], [7.41, 8.107, 5.612], [7.438, 3.297, 8.626], [5.704, 2.636, 10.286], [5.612, 6.641, 6.859], [4.629, 8.18, 9.978], [2.443, 7.918, 11.609], [5.364, 5.053, 6.82], [9.841, 1.213, 11.946], [3.257, 2.736, 12.166], [6.166, 9.104, 7.684], [8.04, 3.655, 7.149], [0.41, 4.296, 11.866], [0.697, 5.167, 9.75], [8.912, 8.166, 9.487], [9.86, 1.13, 8.133], [10.201, 10.344, 11.134], [2.83, 3.666, 10.862], [0.626, 2.671, 9.706], [2.357, 2.89, 5.626], [9.04, 9.64, 10.198], [6.097, 7.089, 13.342], [6.804, 4.389, 6.338], [1.261, 3.806, 10.604], [1.598, 4.3, 7.635], [4.387, 9.487, 12.304], [5.981, 8.136, 6.376], [6.01, 6.472, 14.819], [1.528, 5.65, 5.425], [5.338, 1.145, 10.722], [9.491, 1.085, 6.546], [6.116, 3.863, 9.374], [8.904, 10.156, 6.094], [3.611, 9.394, 7.872], [0.962, 7.053, 6.106], [8.82, 5.249, 10.893], [10.104, 7.262, 10.106], [7.545, 7.448, 10.076], [0.918, 0.145, 10.065], [6.298, 5.146, 10.324], [5.829, 9.988, 12.854], [4.038, 8.118, 11.514], [8.875, 8.168, 7.82], [4.966, 9.235, 8.763], [0.256, 5.11, 8.139], [4.001, 1.434, 11.596], [10.286, 5.897, 11.122], [3.306, 9.262, 6.272], [1.162, 8.058, 12.613], [5.157, 0.194, 9.449], [8.444, 2.309, 6.326], [2.485, 6.652, 24.513], [2.246, 0.12, 20.979], [2.481, 1.403, 24.516], [10.435, 1.402, 14.841], [5.983, 9.092, 24.572], [9.499, 0.438, 20.861], [4.23, 1.442, 22.562], [2.015, 2.941, 16.934], [9.484, 5.281, 23.042], [4.233, 2.696, 24.146], [0.734, 7.944, 24.143], [0.798, 6.406, 20.386], [7.732, 7.945, 24.143], [8.686, 7.788, 19.053], [7.669, 6.729, 20.413], [1.189, 6.604, 16.686], [7.732, 1.445, 22.561], [0.733, 2.694, 24.144], [0.738, 1.694, 20.426], [2.484, 9.093, 24.575], [0.485, 5.061, 18.895], [0.735, 4.166, 22.755], [0.729, 1.444, 22.56], [2.484, 3.844, 24.573], [9.482, 6.649, 24.514], [7.73, 6.695, 22.559], [8.588, 6.762, 16.231], [2.259, 9.562, 19.256], [5.981, 6.652, 24.513], [9.483, 3.84, 24.567], [1.18, 4.058, 14.814], [2.486, 0.031, 23.047], [5.744, 9.562, 19.012], [5.983, 1.403, 24.516], [5.983, 5.281, 23.042], [5.982, 5.464, 20.864], [2.609, 5.792, 20.871], [0.872, 4.594, 16.848], [4.398, 6.744, 20.393], [7.733, 9.418, 22.756], [5.983, 0.032, 23.046], [9.484, 9.089, 24.567], [5.984, 3.843, 24.57], [7.7, 1.357, 20.37], [4.231, 6.693, 22.556], [7.511, 0.022, 18.78], [4.407, 2.764, 18.512], [2.43, 2.753, 20.602], [6.121, 8.022, 20.379], [4.233, 4.166, 22.756], [4.233, 7.943, 24.144], [9.453, 5.673, 20.906], [4.652, 5.744, 18.664], [7.734, 2.696, 24.144], [5.969, 4.079, 18.944], [5.144, 6.434, 16.738], [4.233, 9.416, 22.757], [3.858, 8.312, 19.275], [3.313, 1.434, 17.449], [4.185, 1.844, 20.515], [9.485, 0.031, 23.044], [0.737, 9.417, 22.757], [2.484, 5.281, 23.043], [7.733, 4.168, 22.754], [5.978, 0.225, 20.867], [8.983, 3.48, 13.653], [6.296, 8.01, 17.536], [2.401, 9.715, 17.073], [1.468, 0.818, 18.624], [9.483, 1.399, 24.516], [0.732, 6.692, 22.559], [6.624, 8.642, 13.286], [6.174, 4.675, 16.934], [10.185, 9.054, 16.91], [4.017, 3.638, 13.28], [7.834, 4.572, 15.366], [9.276, 3.996, 19.274], [5.947, 2.802, 20.597], [5.201, 0.193, 17.122], [6.492, 0.584, 15.858], [6.445, 0.426, 11.682], [0.967, 8.145, 19.648], [5.733, 0.424, 14.148], [10.326, 2.484, 18.699], [1.895, 8.186, 16.046], [10.434, 2.456, 13.37], [3.65, 4.949, 15.902], [3.93, 1.963, 15.595], [9.43, 3.054, 20.864], [7.744, 5.257, 19.029], [3.05, 3.533, 14.986], [8.5, 8.232, 17.22], [4.77, 6.96, 12.391], [4.026, 0.327, 19.165], [9.748, 1.008, 17.002], [7.858, 9.863, 16.069], [3.624, 7.615, 16.021], [7.727, 2.787, 18.82]]}, "structure_after_r2SCAN": {"cell_angstrom": [10.5, 10.5, 30.0], "elements": "O O O O Si O O Si O O O Si O O Si O O Si O O O O O O O O O O Si O Si O Si O O Si O Si O O O O Si O Si O O Si O O Si Si Si O O Si O O O O O Si Si O Si Si O Si Si Si O O O O O O O O O O Hf Hf Hf Hf Hf O Hf O O Hf Hf O O O O O O O O Hf O O O Hf Hf O Hf O O Hf Hf O Hf O O Hf O O O O O O Hf O O Hf Hf Hf O O Hf Hf Hf O Hf O O O O O O O O O O O O La Nb O O Nb O O O O Nb Nb O O O O Nb Nb O O La O O O", "tags": "01000010101100001000110010110110011101110110101010101000111111100011011021212121222121112212122222112212122111122221211112211211211122221111122111111111111111111111111111", "positions_angstrom": [[1.927, 1.31, 7.821], [1.58, 8.241, 14.007], [3.949, 4.829, 6.05], [0.362, 1.265, 5.7], [1.901, 1.433, 6.188], [4.692, 8.739, 5.566], [9.188, 3.932, 16.712], [2.369, 4.428, 6.18], [1.831, 2.253, 12.991], [0.579, 6.617, 7.624], [0.196, 6.663, 12.429], [7.362, 6.082, 10.932], [9.398, 4.539, 7.401], [5.057, 4.369, 8.25], [8.849, 8.543, 6.245], [2.846, 0.21, 5.674], [0.198, 9.285, 12.162], [0.757, 1.27, 8.937], [10.086, 7.746, 5.524], [2.122, 8.178, 6.045], [6.972, 2.052, 15.923], [7.13, 6.289, 12.522], [7.41, 8.107, 5.612], [7.438, 3.297, 8.626], [5.684, 2.614, 10.277], [5.612, 6.641, 6.859], [4.601, 8.1, 9.889], [2.315, 7.788, 11.414], [5.364, 5.053, 6.82], [9.806, 1.211, 11.919], [3.178, 2.7, 12.206], [6.166, 9.104, 7.684], [8.04, 3.655, 7.149], [0.3, 4.283, 11.853], [0.659, 5.155, 9.751], [8.869, 8.165, 9.482], [9.86, 1.13, 8.133], [10.154, 10.354, 11.107], [2.764, 3.698, 10.942], [0.637, 2.67, 9.698], [2.357, 2.89, 5.626], [8.995, 9.643, 10.17], [5.917, 7.046, 13.3], [6.804, 4.389, 6.338], [1.206, 3.801, 10.634], [1.598, 4.3, 7.635], [4.19, 9.422, 12.117], [5.981, 8.136, 6.376], [5.798, 6.368, 14.746], [1.528, 5.65, 5.425], [5.271, 1.142, 10.73], [9.491, 1.085, 6.546], [6.106, 3.847, 9.378], [8.904, 10.156, 6.094], [3.611, 9.394, 7.872], [0.962, 7.053, 6.106], [8.727, 5.24, 10.87], [10.039, 7.226, 10.082], [7.488, 7.452, 10.043], [0.889, 0.131, 10.047], [6.236, 5.134, 10.323], [5.558, 9.932, 12.816], [3.912, 8.017, 11.379], [8.875, 8.168, 7.82], [4.966, 9.235, 8.763], [0.256, 5.11, 8.139], [3.888, 1.43, 11.526], [10.198, 5.858, 11.11], [3.306, 9.262, 6.272], [1.095, 8.008, 12.485], [5.153, 0.178, 9.456], [8.444, 2.309, 6.326], [2.019, 6.518, 24.459], [1.719, -0.062, 20.91], [2.015, 1.269, 24.462], [10.163, 1.378, 14.85], [5.517, 8.958, 24.518], [9.055, 0.32, 20.789], [3.764, 1.308, 22.508], [1.76, 2.993, 16.926], [9.018, 5.147, 22.988], [3.768, 2.562, 24.092], [0.268, 7.81, 24.09], [0.328, 6.328, 20.349], [7.266, 7.811, 24.089], [8.225, 7.712, 19.117], [7.196, 6.618, 20.384], [0.983, 6.529, 16.537], [7.266, 1.311, 22.507], [0.268, 2.56, 24.09], [0.343, 1.546, 20.37], [2.018, 8.959, 24.521], [0.011, 5.058, 18.797], [0.269, 4.032, 22.702], [0.263, 1.31, 22.506], [2.018, 3.71, 24.519], [9.016, 6.515, 24.46], [7.265, 6.561, 22.505], [8.221, 6.764, 16.293], [1.779, 9.438, 19.156], [5.516, 6.518, 24.46], [9.018, 3.706, 24.513], [0.904, 3.96, 14.75], [2.02, -0.103, 22.993], [5.252, 9.448, 19.0], [5.517, 1.269, 24.462], [5.517, 5.147, 22.989], [5.506, 5.326, 20.804], [2.135, 5.683, 20.797], [0.514, 4.532, 16.816], [3.929, 6.601, 20.31], [7.267, 9.284, 22.702], [5.517, -0.102, 22.992], [9.018, 8.955, 24.513], [5.518, 3.709, 24.516], [7.27, 1.225, 20.324], [3.765, 6.559, 22.503], [7.02, -0.092, 18.744], [4.04, 2.642, 18.503], [2.027, 2.6, 20.57], [5.62, 7.886, 20.352], [3.767, 4.032, 22.702], [3.767, 7.809, 24.09], [9.006, 5.522, 20.86], [4.287, 5.623, 18.566], [7.268, 2.562, 24.09], [5.598, 3.958, 18.882], [4.904, 6.289, 16.686], [3.767, 9.282, 22.703], [3.373, 8.18, 19.206], [2.889, 1.36, 17.454], [3.815, 1.74, 20.484], [9.019, -0.103, 22.99], [0.271, 9.283, 22.703], [2.018, 5.147, 22.989], [7.267, 4.034, 22.701], [5.507, 0.119, 20.831], [8.783, 3.431, 13.564], [5.882, 7.91, 17.575], [1.976, 9.521, 16.98], [1.079, 0.737, 18.516], [9.018, 1.265, 24.462], [0.266, 6.558, 22.505], [6.36, 8.618, 13.302], [5.905, 4.545, 16.885], [9.498, 9.282, 17.1], [3.968, 3.523, 13.351], [7.524, 4.513, 15.236], [8.883, 3.9, 19.307], [5.596, 2.688, 20.544], [4.696, 0.056, 17.133], [5.898, 0.568, 15.802], [6.308, 0.405, 11.75], [0.496, 8.054, 19.626], [5.193, 0.339, 14.075], [10.019, 2.49, 18.671], [1.831, 8.03, 15.872], [10.279, 2.452, 13.416], [3.424, 4.9, 15.78], [3.612, 1.859, 15.614], [8.985, 2.924, 20.86], [7.34, 5.134, 19.015], [2.783, 3.444, 14.951], [7.987, 8.235, 17.288], [4.623, 6.889, 12.31], [3.549, 0.217, 19.174], [9.103, 1.1, 16.963], [7.189, 9.802, 16.005], [3.565, 7.593, 15.88], [7.404, 2.636, 18.74]]}, "run_times": ["melt and quench of 2 cells with the learned potential PET-MAD, 64 runs (170 atoms): 2,543 to 5,488 s each on 4 vCPUs (AMD EPYC, Intel Xeon).", "r²SCAN relaxation, 128 runs (170 atoms): 110 to 845 s each on 16 vCPUs (AMD EPYC, Intel Xeon).", "HSE06 single point, 4 runs (170 atoms): 463 to 545 s each on 16 vCPUs (AMD EPYC)."]}